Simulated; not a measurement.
{"formula": "V2CrSi", "space_group": "P4_2/mmc", "property": "electric field gradients and quadrupole couplings", "method": {"name": "r²SCAN", "program": "dft", "known_error": "In our tests on 74 crystals, none a known magnet or with a U, 83 quadrupole couplings lay typically 10% from the measured ones, but small ones can be far off, and in four salts with nearly degenerate d orbitals Fe's Mössbauer splittings were mostly 1.6 to 3 times too large."}, "notes": ["The gradients are for atoms at rest. Vzz is the tensor's principal value of largest size. A coupling is the size of eQVzz/h, for the isotope's tabulated quadrupole moment Q (Stone, IAEA, INDC(NDS)-0833, 2021).", "The gradients are those of the magnetic state, whose order, uneven filling of the orbitals or slight distortion can give a site a gradient or an asymmetry that the structure's symmetry forbids. Where it makes a site's atoms differ, the largest is given. An NQR line leaves out the hyperfine field of that order, which would split it.", "The remaining notes are on the crystal's structure and ground state.", "r²SCAN can give a metal moments that are too large, or that the real one lacks, and can choose the wrong order."], "caution": "Some of these results are doubtful; see the notes after them.", "structure": {"cell": {"a": 4.61, "c": 4.636}, "sites": [["V", "4j", 0.249, 0, 0], ["Cr", "2f", 0.5, 0.5, 0.25], ["Si", "2c", 0, 0.5, 0]], "relaxed_in": "r²SCAN", "starting_structure": "a calculated one from the Open Quantum Materials Database"}, "values": {"sites": {"V": {"Vzz_1e21_V_per_m2": 3.29, "asymmetry": 0.26, "Vzz_axis": "at right angles to c (towards a neighbouring V)", "isotope": "51V", "quadrupole_coupling_size_MHz": 4.14, "highest_NQR_line_MHz": 0.881}, "Cr": {"Vzz_1e21_V_per_m2": 1.4, "asymmetry": 0.0, "isotope": "53Cr", "quadrupole_coupling_size_MHz": 5.08, "highest_NQR_line_MHz": 2.54}, "Si": {"Vzz_1e21_V_per_m2": -0.79, "asymmetry": 0.89}}}, "ground_state": {"method": "r²SCAN", "program": "dft", "energy_above_hull_meV_per_atom": 0, "magnetic_order": "antiferromagnetic"}, "notes_on_the_results": {"notes": ["By Löwdin's projections, V's d orbitals hold 4.08 electrons, and dxy + dx²−y² − (dxz + dyz)/2 − dz² is −0.10, with z along the axis of Vzz. These counts move charge from anions to cations, so they compare only between sites with like neighbours, and to about 0.03 electron. A positive imbalance makes Vzz more positive, but uneven p orbitals, which aren't counted, often outweigh it.", "At Cr and Si, a coarser mesh of k-points may change the gradient by up to a quarter, or by 0.04 × 10²¹ V/m² where it is small.", "Where the asymmetry is near 1, Vzz's sign and axis say little."]}, "run_times": {"this_property": ["r²SCAN single point with electric field gradients, 2 runs (16 atoms, spin-polarised): 40 s (432 k-points) and 54 s (900 k-points) on 16 vCPUs (AMD EPYC).", "r²SCAN single point (16 atoms, 448 k-points, spin-polarised): 38 s on 16 vCPUs (AMD EPYC).", "Together these used 35 vCPU-minutes."]}}